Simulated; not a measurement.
{"formula": "KAmW4O12", "space_group": "P4/mmm", "property": "electric field gradients and quadrupole couplings", "method": {"name": "r²SCAN+U (U = 3 eV on W)", "program": "dft", "known_error": "In our tests on 74 crystals, none a known magnet or with a U, 83 quadrupole couplings lay typically 10% from the measured ones, but small ones can be far off, and in four salts with nearly degenerate d orbitals Fe's Mössbauer splittings were mostly 1.6 to 3 times too large."}, "notes": ["The gradients are for atoms at rest. Vzz is the tensor's principal value of largest size. A coupling is the size of eQVzz/h, for the isotope's tabulated quadrupole moment Q (Stone, IAEA, INDC(NDS)-0833, 2021). A site's number counts its element's sites in the structure's order.", "Spin–orbit coupling is left out, which can move the gradients at and beside Am and W. In our tests it moved some heavy elements' by next to nothing, and Bi's in Bi₂Se₃ by over half.", "We haven't compared a gradient at W with measurement, so the known error doesn't cover it.", "The remaining notes are on the crystal's structure and ground state.", "Nearly all the compounds of Am from which the hull is built are copies of like elements' compounds, so a missing competing phase is likelier than usual.", "A partly filled 5f shell has several states in r²SCAN, and a calculation can end in one that is up to 0.1 eV per atom above the lowest, with another gap and another ranking of the magnetic orders. In our tests against measurement, r²SCAN bound trivalent americium too weakly, by about 0.8 eV for each Am atom, and tetravalent by 0.4. So it can make americium divalent where it really isn't.", "The ground state's moments on americium are the spins alone, without the orbital moments that spin–orbit coupling brings. In trivalent americium, the usual kind, the orbital moment cancels the spin, so americium may really have no moment.", "r²SCAN puts the filled 5f levels of americium too high and the empty ones too low, which can close a gap.", "r²SCAN+U can choose the wrong magnetic order, or give one to a crystal that really has none."], "caution": "Some of these results are doubtful; see the notes after them.", "values": {"sites": {"K": {"Vzz_1e21_V_per_m2": 0.31, "asymmetry": 0.02, "Vzz_axis": "along c", "isotope": "39K", "quadrupole_coupling_size_MHz": 0.453, "highest_NQR_line_MHz": 0.226}, "Am": {"Vzz_1e21_V_per_m2": null}, "W": {"Vzz_1e21_V_per_m2": -3.94, "asymmetry": 0.33}, "O1": {"Vzz_1e21_V_per_m2": -4.5, "asymmetry": 0.46, "isotope": "17O", "quadrupole_coupling_size_MHz": 2.79, "highest_NQR_line_MHz": 0.805}, "O2": {"Vzz_1e21_V_per_m2": 3.28, "asymmetry": 0.59, "isotope": "17O", "quadrupole_coupling_size_MHz": 2.03, "highest_NQR_line_MHz": 0.574}, "O3": {"Vzz_1e21_V_per_m2": -3.59, "asymmetry": 0.84, "isotope": "17O", "quadrupole_coupling_size_MHz": 2.22, "highest_NQR_line_MHz": 0.603}}}, "structure": {"cell": {"a": 5.486, "c": 7.758}, "sites": [["K", "1a", 0, 0, 0], ["Am", "1d", 0.5, 0.5, 0.5], ["W", "4i", 0, 0.5, 0.2477], ["O", "2e", 0, 0.5, 0.5], ["O", "2f", 0, 0.5, 0], ["O", "8r", 0.2532, 0.2532, 0.2536]], "relaxed_in": "r²SCAN+U (U = 3 eV on W)", "starting_structure": "a guess, made by putting other elements into another crystal's structure, with its cell estimated from like compounds, by learned potentials and a fit to DFT's volumes"}, "ground_state": {"method": "r²SCAN+U", "program": "dft", "energy_above_hull_meV_per_atom": 60, "magnetic_order": "antiferromagnetic"}, "notes_on_the_results": {"notes": ["In 10²¹ V/m², Vzz comes out as −3.9 (asymmetry 0.16) at Am. That isn't given as a value, since the f shell may be partly filled, and this calculation can't be relied on for which of its orbitals are filled.", "At W, O1, O2 and O3, a coarser mesh of k-points may change the gradient by up to a quarter, or by 0.04 × 10²¹ V/m² where it is small.", "The gradients are those of the magnetic state, whose order, uneven filling of the orbitals or slight distortion can give a site a gradient or an asymmetry that the structure's symmetry forbids. Where it makes a site's atoms differ, the largest is given. Vzz runs from −3.94 to +3.54 at W, from +2.77 to +3.28 at O2 and from −3.59 to −3.44 at O3. An NQR line leaves out the hyperfine field of that order, which would split it.", "Where the asymmetry is near 1, Vzz's sign and axis say little.", "The remaining notes are on the crystal's structure and ground state.", "In its magnetic order, a distortion shifts atoms by up to 0.02 Å, which is averaged out in the structure that is given.", "The electrons with a U may settle in several states, and this is the lowest that a search found in this cell.", "The crystal comes out as a metal with its U, which suits insulators: a U favours moments, and an order of charges or orbitals that would open a gap can be missed.", "Spin–orbit coupling takes the ground state's density of states at the Fermi level from 0.18 to 0.34 per eV per atom."]}, "run_times": {"this_property": ["r²SCAN+U single point with electric field gradients (72 atoms, 120 k-points, spin-polarised): 16 min on 32 vCPUs (Intel Xeon).", "r²SCAN+U single point with electric field gradients (72 atoms, 70 k-points, spin-polarised): 14 min on 16 vCPUs (Intel Xeon).", "Together these used 12 vCPU-hours."]}}